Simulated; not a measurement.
{"formula": "Cs4V2O7", "space_group": "C2/m", "property": "refractive index and optical absorption", "method": {"name": "r²SCAN by independent particles, moved to HSE06's gap, without excitons, local fields, phonons or spin–orbit coupling", "program": "dft", "known_error": "In our tests on 54 crystals with direct gaps over 1.2 eV, it missed the refractive index measured below the gap by 3% on average, while Abbe numbers were about a quarter too high, and absorption near the edge was often only half the measured."}, "notes": ["The onsets share the error of HSE06's gap. In our tests on 35 oxides of early transition metals to which it gave over 4 eV, HSE06's gap was always wider than the measured one, mostly an edge of absorption, by 1.0 eV on average.", "The remaining notes are on the crystal's structure and ground state.", "In a chromate or an alkali metal's vanadate, the gap in r²SCAN can be too wide, as four were by 15 to 23% in our tests."], "structure": {"cell": {"a": 11.072, "b": 6.737, "c": 7.838, "beta": 103.97}, "sites": [["Cs", "2a", 0, 0, 0], ["Cs", "2c", 0, 0, 0.5], ["Cs", "4i", 0.3266, 0, 0.2986], ["V", "4i", 0.3702, 0, 0.8056], ["O", "2b", 0, 0.5, 0], ["O", "4i", 0.232, 0, 0.8589], ["O", "8j", 0.1158, 0.2958, 0.3127]], "relaxed_in": "r²SCAN", "starting_structure": "a calculated one, made by putting other elements into a structure from the Materials Project or the Crystallography Open Database and relaxing it with the learned potential PET-OMat"}, "values": {"refractive_index_at_long_wavelengths": 1.79, "electronic_permittivity": 3.2, "refractive_index_at_589_nm": 1.82, "refractive_index_at_589_nm_by_polarisation": {"at 42° from c": 1.77, "along b": 1.85, "at 28° from a": 1.86}, "birefringence_at_long_wavelengths": 0.086, "birefringence_at_589_nm": 0.091, "abbe_number": 32, "onset_of_direct_absorption_at_1_per_μm_eV": 5.17, "onset_above_band_gap_eV": 0.03, "onset_of_direct_absorption_at_10_per_μm_eV": 5.29, "direct_absorption_at_589_nm_per_μm": 0, "efficiency_of_an_ideal_solar_cell_0.5_μm_thick_by_direct_absorption_percent": 0.0}, "ground_state": {"method": "r²SCAN", "program": "dft", "energy_above_hull_meV_per_atom": 0, "magnetic_order": "none"}, "notes_on_the_results": {"notes": ["Every transition is moved up by 1.21 eV, which makes the least direct gap 5.16 eV, as in HSE06. The band gap in HSE06 is 5.14 eV, and without phonons nothing is absorbed between the two.", "The transition across r²SCAN's least direct gap, at Γ, is weak: its Kane energy 2|p|²/m is 0.34 eV, as a mean over polarisations. The first transition at that point whose mean Kane energy is 1 eV or more lies 0.22 eV higher.", "Some polarisation reaches 1 per μm at 5.16 eV, and at 5.31 eV all of them do, a spread of 0.15 eV. The first polarisation lies at 25° from c and the last at 36° from a, 87° apart.", "Up to 12 eV, the mean ε₂, smoothed by 0.1 eV, has 5 peaks, of which the lowest in energy and the most prominent are 4.0 at 5.6 eV, 3.3 at 6.6 eV, 4.3 at 8.2 eV and 4.9 at 9.8 eV."]}, "run_times": {"this_property": ["HSE06 single point with band energies (13 atoms, 18 k-points, bands at 4 k-points): 21 s on 16 vCPUs (Intel Xeon).", "r²SCAN single point with independent-particle optics (13 atoms, 72 k-points, 36-point k-mesh for the optics, 116 bands, k·p interpolation between the k-points): 81 s on 4 vCPUs (Intel Xeon).", "r²SCAN single point with independent-particle optics (13 atoms, 72 k-points, 1 k-point for the optics, 38 empty bands): 31 s on 4 vCPUs (Intel Xeon).", "Together these used 13 vCPU-minutes."]}}